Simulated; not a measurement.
{"formula": "NaCoCl4", "space_group": "P-1", "property": "band gap", "method": {"name": "HSE06, without phonons or spin–orbit coupling", "program": "dft", "known_error": "In our tests on 44 magnetic insulators of 3d metals, HSE06 missed the measured gap, mostly an edge of absorption, by 0.7 eV on average, and was usually too wide."}, "notes": ["Those differ slightly, which adds to the error of any difference between the runs, and can by itself fail a check.", "Whether the gap is direct is judged in the zone of the magnetic cell, which is twice as large as the crystal's primitive cell and folds its bands.", "The remaining notes are on the crystal's structure and ground state.", "r²SCAN+U can choose the wrong magnetic order, or give one to a crystal that really has none.", "With a U, an order of the d orbitals can distort a crystal far more than it really does."], "structure": {"cell": {"a": 6.057, "b": 6.981, "c": 8.061, "alpha": 103.16, "beta": 100.06, "gamma": 113.87}, "sites": [["Na", "2i", 0.1405, 0.3486, 0.1342], ["Co", "2i", 0.1813, 0.9095, 0.3672], ["Cl", "2i", 0.0569, 0.8799, 0.6304], ["Cl", "2i", 0.1601, 0.4295, 0.8169], ["Cl", "2i", 0.2924, 0.0112, 0.1353], ["Cl", "2i", 0.4317, 0.7399, 0.4275]], "relaxed_in": "r²SCAN+U (U = 2.3 eV on Co)", "starting_structure": "a calculated one from the Alexandria database"}, "values": {"band_gap_eV": 2.35, "gap_type": "indirect, but nearly direct", "least_direct_gap_eV": 2.38, "sizes_of_the_largest_moments_within_atomic_spheres_μB": {"Co": 3.02, "Cl": 0.18}}, "ground_state": {"method": "r²SCAN+U", "program": "dft", "energy_above_hull_meV_per_atom": 100, "band_gap_eV": 1.21, "magnetic_order": "antiferromagnetic"}, "notes_on_the_results": {"notes": ["The remaining notes are on the crystal's structure and ground state.", "The crystal's relaxation began in space group C2/c with 12 atoms in the primitive cell, and didn't keep that symmetry.", "Another structure of this formula, one built by analogy with a form of NaFeCl₄, in space group P2_12_12_1, lies 23 meV per atom below the crystal."]}, "run_times": {"this_property": ["HSE06 single point with band energies (24 atoms, 18 k-points, bands at 9 k-points, spin-polarised): 4.8 min on 32 vCPUs (Intel Xeon).", "PBEsol+U single point (24 atoms, 6 k-points, spin-polarised): 22 s on 4 vCPUs (Intel Xeon).", "PBEsol+U single point (24 atoms, 6 k-points, spin-polarised): 5 s on 16 vCPUs (Intel Xeon).", "PBEsol+U search for the lowest filling of the orbitals (24 atoms, 6 k-points, spin-polarised, light settings): 3.5 min on 4 vCPUs (Intel Xeon).", "HSE06 single point with band energies (24 atoms, 18 k-points, bands at 9 k-points, spin-polarised): 22 min on 32 vCPUs (Intel Xeon).", "Together these used 15 vCPU-hours."]}}